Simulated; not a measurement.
{"formula": "Cs3KZn2F9", "space_group": "P-3m1", "property": "relaxed structure and formation energy", "method": {"name": "r²SCAN", "program": "dft", "known_error": "On oxides and halides in our tests, it missed measured formation enthalpies by 0.07 eV per atom and volumes by 1% on average. Its competing phases and elements may have used any of our builds. Put on one zero, their energies agreed within 0.13 meV per atom in nine of ten, but about one magnetic run in fifty ended in another state."}, "notes": ["A learned potential took the relaxation's first steps, and DFT finished it. No distortion of lower symmetry was looked for, except any that an order of spins or orbitals brings, so the crystal may be unstable against one.", "The hull is built from a list of measured and predicted phases of these elements, in the same method. Most of those were relaxed by a learned potential and then loosely by DFT, which in a few left the potential's cell as it was.", "The states at the Fermi level are averaged over about 0.1 eV.", "A label such as Cs1 counts that element's sites, in the structure's order.", "The formation energy is relative to bcc Cs, bcc K, hcp Zn and F₂ molecules.", "Our list of phases has no other structure of this formula, so none was compared.", "Without a U, r²SCAN can turn an insulating oxide or halide with moments into a metal.", "r²SCAN can give a metal moments that are too large, or that the real one lacks, and can choose the wrong order."], "caution": "Some of these results are doubtful; see the notes after them.", "structure": {"cell": {"a": 6.17, "c": 7.712}, "sites": [["Cs", "1a", 0, 0, 0], ["Cs", "2d", "1/3", "2/3", 0.3409], ["K", "1b", 0, 0, 0.5], ["Zn", "2d", "1/3", "2/3", 0.8528], ["F", "3e", 0.5, 0, 0], ["F", "6i", 0.1854, 0.8146, 0.7067]], "relaxed_in": "r²SCAN", "before_relaxation": {"source": "a calculated one from the Alexandria database", "space_group": "P-3m1", "cell": {"a": 6.291, "c": 7.856}, "sites": [["Cs", "1a", 0, 0, 0], ["Cs", "2d", "1/3", "2/3", 0.3374], ["K", "1b", 0, 0, 0.5], ["Zn", "2d", "1/3", "2/3", 0.8499], ["F", "3e", 0.5, 0, 0], ["F", "6i", 0.1848, 0.8152, 0.7056]]}}, "values": {"formation_energy_eV_per_atom": -2.681, "energy_above_hull_meV_per_atom": 19, "cohesive_energy_eV_per_atom": 3.6, "band_gap_eV": 0.0, "states_at_fermi_level_per_eV_per_atom": 0.29, "unenhanced_sommerfeld_coefficient_mJ_per_K2_per_mol_of_atoms": 0.69, "density_g_per_cm3": 4.83, "volume_Å3_per_atom": 16.95, "magnetic_order": "ferromagnetic", "kind_of_order_is_decided_in_this_method": false, "net_moment_μB_per_formula_unit": 1.0, "dimensions_of_bonding": 3, "is_polar": false, "nearest_neighbours_Å": {"Zn–F": 1.94, "K–F": 2.54, "Cs–F": 3.01}, "neighbours": {"Cs1": "12 F (6 at 3.01 and 6 at 3.08 Å) [CsF₁₂ cuboctahedron]", "Cs2": "12 F (6 at 3.11, 3 at 3.18 and 3 at 3.23 Å) [distorted CsF₁₂ cuboctahedron]", "K": "6 F at 2.54 Å [KF₆ octahedron, angles 85 to 95°]", "Zn": "6 F (3 at 1.94 and 3 at 2.11 Å) [ZnF₆ octahedron]", "F1": "2 Zn at 2.11 Å (180° apart) and 4 Cs (2 at 3.08 and 2 at 3.18 Å)", "F2": "1 Zn at 1.94 Å, 1 K at 2.54 Å and 4 Cs (1 at 3.01, 2 at 3.11 and 1 at 3.23 Å)"}, "shortest_distances_of_other_pairs_Å": {"Cs–Zn": 3.74, "Cs–K": 3.77}, "lowest_mixture_of_other_formulas": [{"formula": "Cs2KZnF6", "space_group": "Fm-3m", "share_of_atoms": 0.5, "formation_energy_eV_per_atom": -2.649, "structure_is_from": "Alexandria"}, {"formula": "Cs4Zn3F10", "space_group": "Cmce", "share_of_atoms": 0.283, "formation_energy_eV_per_atom": -2.819, "structure_is_from": "the Materials Project"}, {"formula": "Cs2ZnF5", "space_group": "P4/mmm", "share_of_atoms": 0.133, "formation_energy_eV_per_atom": -2.551, "structure_is_from": "Alexandria"}, {"formula": "KZnF3", "space_group": "Pm-3m", "share_of_atoms": 0.083, "formation_energy_eV_per_atom": -2.836, "structure_is_from": "the Materials Project"}], "energy_above_that_mixture_meV_per_atom": 19}, "notes_on_the_results": {"notes": ["Through its 6 F, Zn shares corners with 3 Zn (Zn–F–Zn 180°). That count leaves out Cs and K.", "The magnetic order is undecided, since a rougher run with opposed spins, which are slight within the atomic spheres, ended near or below parallel spins and wasn't followed up.", "Its Fermi level lies about 0.1 eV below a gap of about 5.8 eV, with 1 hole between them for every 15 atoms."]}, "run_times": {"relaxation_and_ground_state": ["The learned potential PET-MAD, first guess at the structure, which DFT may not use (15 atoms): 10 s on 4 vCPUs (AMD EPYC).", "r²SCAN single point, 6 runs (15 atoms): from 10 s (36 k-points, spin-polarised) to 40 s (135 k-points, spin-polarised, light settings) on 4 vCPUs (Intel Xeon), summing to 2.0 min.", "r²SCAN single point, 8 runs: from 11 s (30 atoms, 72 k-points, spin-polarised, light settings) to 29 s (15 atoms, 448 k-points, spin-polarised) on 16 vCPUs, summing to 2.8 min.", "r²SCAN relaxation (15 atoms, 144 k-points, spin-polarised, 5 steps): 16 s on 16 vCPUs (Intel Xeon).", "r²SCAN single point with band energies, 2 runs (15 atoms, 448 k-points, spin-polarised): 19 s (bands at 25 k-points) and 27 s (bands at 117 k-points) on 16 vCPUs.", "Together these used 70 vCPU-minutes."]}}